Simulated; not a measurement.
{"formula": "HgIn2Te4", "space_group": "I-42m", "property": "a calculation that gave no result", "of": "the gap in a hybrid that is tuned to an exact condition in this crystal", "method": {"name": "an optimally tuned hybrid, starting from the crystal as relaxed in r²SCAN+rVV10", "program": "Our DFT code; Quantum ESPRESSO 7.5 for the tuning", "in_general": "It is a PBE-based variant of Wing et al.'s hybrid (arXiv:2012.03278). Exact exchange has a share 1/ε∞ at long range. At short range it is tuned until removing an electron from a valence Wannier function costs its level's depth. Elements beyond Ni bring spin–orbit coupling. On 16 simple solids' measured cells, ours missed measured gaps by 0.13 eV on average, 0.4 at worst, allowing for omitted zero-point motion. Quantum ESPRESSO gives the energies, Wannier90 the function, pydefect the images' term and our DFT code the bands. Our own scripts find the share and the function's level and spread, and take spin–orbit coupling and off-mesh edges from a simpler hybrid.", "caveats": ["Two orderings of Hg and In have been reported. This is the one in I-42m, and the one in I-4 is calculated apart."]}, "notes": ["Its times may leave out other runs that it had begun."], "structure": {"cell": {"a": 6.217, "c": 12.663}, "sites": [["Hg", "2a", 0, 0, 0], ["In", "4d", 0, 0.5, 0.25], ["Te", "8i", 0.2794, 0.2794, 0.1131]], "relaxed_in": "r²SCAN+rVV10", "starting_structure": "a guess, made by ordering Hg and In as in a defect stannite, in the cell of an entry of the Crystallography Open Database"}, "notes_on_the_results": {"notes": ["Wannier90 couldn't make the Wannier functions for the tuning."]}, "run_times": {"this_calculation": ["Our DFT code, r²SCAN DFPT permittivity and Born charges with their ground state (7 atoms, 5×5×5 k-mesh, 10×10×10 non-uniform k-mesh for the field's response in a reduced basis): 2.6 min on 16 vCPUs (AMD EPYC)."]}}